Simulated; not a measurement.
{"formula": "RbKS", "space_group": "Pnma", "property": "Seebeck coefficient against doping and temperature", "of": {"carriers": "holes"}, "method": {"name": "Boltzmann equation at a constant relaxation time, on r²SCAN's bands with spin–orbit coupling and without rVV10", "program": "The DFT code and BoltzTraP2 26.3.1", "known_error": "In our only tests with gaps over 1 eV in r²SCAN, on three oxides and TiCoSb, whose gaps reach 2.2 eV, it fell short of all 14 measured coefficients, typically by a third. Our checks add no k-points between the lines that a note describes, so a value can occasionally be off by several times what they show, above all where many bands cross near an edge, as in a supercell."}, "notes": ["Each mass is that of one parabolic band with as many holes and the same conductivity or Seebeck coefficient.", "The values without an axis are for grains of all orientations side by side.", "While one sign of carrier conducts, the coefficient depends on how the relaxation time changes with energy, and not on its length. The second set of values has scattering in proportion to the density of states, which in doped crystals missed measurements by more, nearly always falling short, and sometimes had the wrong sign.", "Doping only moves the Fermi level in the static crystal's bands, which is crude at 10²¹ per cm³. Phonon drag and polarons are left out, and whether the crystal can be so doped or so heated isn't calculated.", "The remaining notes are on the crystal's structure and ground state.", "The gap in r²SCAN+rVV10 is typically 20 to 30% too narrow, by our tests."], "caution": "Some of these results are doubtful; see the notes after them.", "values": {"net_doping_per_cm3": [1e+18, 1e+19, 1e+20, 1e+21], "seebeck_coefficient_microvolt_per_K": {"300 K": [657, 460, 270, 123], "600 K": [804, 606, 409, 223], "900 K": [873, 675, 477, 283]}, "seebeck_coefficient_with_scattering_by_density_of_states_microvolt_per_K": {"300 K": [570, 373, 178, 8], "600 K": [705, 507, 309, 118], "900 K": [786, 587, 389, 197]}, "seebeck_coefficient_by_axis_microvolt_per_K": {"a": {"300 K": [675, 478, 286, 125], "600 K": [821, 622, 425, 239], "900 K": [899, 701, 503, 310]}, "b": {"300 K": [653, 455, 265, 117], "600 K": [792, 594, 396, 209], "900 K": [854, 656, 458, 263]}, "c": {"300 K": [652, 455, 269, 161], "600 K": [845, 647, 450, 268], "900 K": [null, null, null, null]}}, "conductivity_over_relaxation_time_1e18_per_ohm_m_s": {"300 K": [0.0071, 0.07, 0.65, 4.0], "600 K": [0.0025, 0.025, 0.25, 2.1], "900 K": [0.0015, 0.015, 0.15, 1.4]}, "conductivity_over_relaxation_time_by_axis_1e18_per_ohm_m_s": {"a": {"300 K": [0.0042, 0.042, 0.4, 2.8], "600 K": [0.0017, 0.017, 0.17, 1.5], "900 K": [0.0011, 0.011, 0.11, 1.1]}, "b": {"300 K": [0.015, 0.15, 1.4, 8.3], "600 K": [0.005, 0.05, 0.49, 4.2], "900 K": [0.0028, 0.028, 0.28, 2.6]}, "c": {"300 K": [0.0019, 0.019, 0.17, 1.0], "600 K": [0.0008, 0.008, 0.079, 0.71], "900 K": [null, null, null, null]}}, "fermi_level_below_the_valence_band_top_eV": {"300 K": [-0.14, -0.08, -0.01, 0.06], "600 K": [-0.37, -0.25, -0.13, -0.01], "900 K": [-0.63, -0.45, -0.27, -0.09]}, "conductivity_mass_in_electron_masses": {"300 K": [4.0, 4.0, 4.3, 7.0], "600 K": [11, 11, 11, 13], "900 K": [19, 19, 19, 20]}, "seebeck_mass_in_electron_masses": {"300 K": [3.6, 3.6, 3.7, 4.6], "600 K": [5.5, 5.5, 5.6, 5.8], "900 K": [6.3, 6.3, 6.3, 6.4]}, "highest_power_factor_over_relaxation_time_1e10_W_per_m_K2_s": {"300 K": 6.4, "600 K": 10, "900 K": 11}, "doping_at_that_power_factor_per_cm3": {"300 K": 5e+20, "600 K": 1e+21, "900 K": 1e+21}, "seebeck_coefficient_at_that_power_factor_microvolt_per_K": {"300 K": 157, "600 K": 223, "900 K": 283}, "gap_of_these_bands_eV": 2.97}, "structure": {"cell": {"a": 8.135, "b": 4.977, "c": 9.38}, "sites": [["Rb", "4c", 0.0209, 0.25, 0.1821], ["K", "4c", 0.1502, 0.25, 0.576], ["S", "4c", 0.2635, 0.25, 0.8923]], "relaxed_in": "r²SCAN+rVV10", "starting_structure": "a calculated one from the Materials Project"}, "ground_state": {"method": "r²SCAN+rVV10", "program": "dft", "energy_above_hull_meV_per_atom": 0, "magnetic_order": "none"}, "notes_on_the_results": {"notes": ["The bands have a gap of 2.97 eV, against a gap of 2.97 eV without spin–orbit coupling.", "Within 0.3 eV of their top, the valence bands have maxima at Γ (one valley), at the zone-boundary point k = (0, 0, 0.5) (one valley, 0.06 eV lower), at the zone-boundary point k = (0, 0, 0.5) (one valley, shared by 2 bands, 0.10 eV lower), at the zone-boundary point k = (0, 0.5, 0) (one valley, 0.15 eV lower) and further off at other points. Here k is in the reciprocal axes of the conventional cell. Valleys with a barrier of under 15 meV between them count as one. Where two bands cross, the interpolation can make the crossing look like a valley.", "The sums count the calculated bands' states within 1.2 eV of the band edges, with BoltzTraP2's limit on the Fermi function's argument (fd._FD_XMAX) set to 60. For the second set, our script finds the mean squared velocity at each energy in bins of 0.005 meV, on up to eight randomly shifted k-meshes.", "BoltzTraP2 interpolated the bands from 260 k-points that symmetry leaves distinct, and misses further points near the edges by about 1 meV. The crystal's lattice planes lie up to 9.4 Å apart, so each k-point near a band edge was put on a line of 12 across the zone, at right angles to those planes. As a check, the sums were repeated with lines of half as many, and with a Fourier series that is smoother from one line to the next, each time with other random shifts. That changes the given tables of Seebeck coefficients and conductivities by 5% or less, with a coefficient's size taken as at least 86 μV/K and at most 500. Any that it changes by over 5%, or doesn't give, is null, as is an axis's coefficient wherever its conductivity is. So is any mass or power factor that rests on one, or itself changes by over 10%, or whose best doping isn't settled.", "The highest power factor is sought among the dopings of 10¹⁷ to 10²¹ per cm³ that give the coefficient the carriers' own sign, and leave the Fermi level within 0.5 eV of the gap. At 600 and 900 K it is still rising at one of those limits.", "The remaining notes are on the crystal's structure and ground state.", "Learned potentials relaxed some other structures of this formula and put them higher, and DFT didn't calculate them, so one may still be lower."]}, "run_times": {"this_property": ["r²SCAN single point, 2 runs (12 atoms): 12 s (24 k-points) and 26 s (108 k-points) on 4 vCPUs (AMD EPYC).", "r²SCAN single point with band energies (12 atoms, 24 k-points, bands at 54 k-points): 8 s on 16 vCPUs (AMD EPYC).", "r²SCAN single point with band energies (12 atoms, 24 k-points, bands at 4 k-points): 13 s on 4 vCPUs (AMD EPYC).", "r²SCAN+SOC single point with band energies, 3 runs (12 atoms, 24 k-points): from 9 s (bands at 28 k-points) to 16 s (bands at 53 k-points) on 16 vCPUs (AMD EPYC), summing to 36 s.", "r²SCAN+SOC single point with band energies (12 atoms, 24 k-points, bands at 180 k-points): 94 s on 16 vCPUs (Intel Xeon).", "BoltzTraP2, band interpolation and Boltzmann transport, 3 runs (12 atoms, 14 bands): from 15 s (183 irreducible k-points) to 19 s (260 irreducible k-points) on 4 vCPUs (AMD EPYC), summing to 53 s.", "BoltzTraP2, band interpolation and search for valleys (12 atoms, 14 bands, 86 irreducible k-points): 3 s on 4 vCPUs (AMD EPYC).", "Together these used 44 vCPU-minutes."]}}